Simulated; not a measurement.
{"formula": "La6Sb4O12Se3", "space_group": "Fd-3m", "property": "Mössbauer parameters", "of": {"nucleus": "121Sb"}, "method": {"name": "r²SCAN", "program": "dft", "known_error": "In our tests its isomer shifts missed 16 measured ones by 0.5 mm/s on average, and its quadrupole couplings missed 83 measured ones of various elements, three of them Sb's, by 10% in the median."}, "notes": ["The parameters are for atoms at rest. Velocities are for the γ ray of 37.13 keV. The coupling is eQVzz, for the ground level's tabulated quadrupole moment Q of −543 mb (Stone, IAEA, INDC(NDS)-0833, 2021).", "The isomer shift is against InSb, from the density at the nucleus by a straight line that is fitted to the measured shifts of 16 sites. In our tests that line put InSb itself at +0.47 mm/s, and not at zero. How well it ranks similar crystals hasn't been tested.", "Spin–orbit coupling is left out, which can move the gradients at and beside Sb. In our tests it moved some heavy elements' by next to nothing, and Bi's in Bi₂Se₃ by over half.", "The remaining notes are on the crystal's structure and ground state.", "The gap in r²SCAN is typically 20 to 30% too narrow, by our tests."], "values": {"sites": {"Sb": {"isomer_shift_mm_per_s": -3.51, "quadrupole_coupling_mm_per_s": 14.91, "Vzz_1e21_V_per_m2": -34.0, "asymmetry": 0, "Vzz_axis": "along ⟨111⟩"}}}, "structure": {"origin_choice": 2, "cell": {"a": 15.487}, "sites": [["La", "48f", 0.3247, 0.125, 0.125], ["Sb", "32e", 0.2856, 0.2856, 0.2856], ["O", "96g", 0.0317, 0.0317, 0.8444], ["Se", "8a", 0.125, 0.125, 0.125], ["Se", "16d", 0.5, 0.5, 0.5]], "relaxed_in": "r²SCAN", "starting_structure": "a guess, made by putting other elements into another crystal's structure, and relaxing or resizing it with learned potentials"}, "ground_state": {"method": "r²SCAN", "program": "dft", "energy_above_hull_meV_per_atom": 0, "magnetic_order": "none"}, "notes_on_the_results": {"notes": ["By Löwdin's projections, Sb's valence shell holds 1.67 s and 2.05 p electrons, of which the p orbital along the axis of Vzz holds 0.86 electrons, and the two across it 0.59 each on average. These counts move charge from anions to cations, so they compare only between sites with like neighbours, and to about 0.03 electron. In our tests such counts followed large changes of a gradient, but not always those of about 10%. In a few test crystals an s electron was worth about −19 mm/s of shift, and a p electron +1."]}, "run_times": {"this_property": ["r²SCAN single point with electric field gradients (50 atoms, 4×4×4 k-mesh): 46 s on 16 vCPUs (Intel Xeon).", "r²SCAN single point (50 atoms, 4×4×4 k-mesh): 59 s on 16 vCPUs (Intel Xeon).", "Together these used 28 vCPU-minutes."]}}